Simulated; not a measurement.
{"formula": "Ba2Sr6Mg", "space_group": "Immm", "property": "relaxed structure and formation energy", "method": {"name": "r²SCAN", "program": "dft", "known_error": "On alloys and other crystals with few anions or none in our tests, it missed measured formation enthalpies by 0.05 eV per atom and volumes by 1.5% on average. Its competing phases and elements may have used any of our builds. Put on one zero, their energies agreed within 0.13 meV per atom in nine of ten, but about one magnetic run in fifty ended in another state."}, "notes": ["A learned potential took the relaxation's first steps, and DFT finished it. No distortion of lower symmetry was looked for, except any that an order of spins or orbitals brings, so the crystal may be unstable against one.", "The hull is built from a list of measured and predicted phases of these elements, in the same method. Most of those were relaxed by a learned potential and then loosely by DFT, which in a few left the potential's cell as it was.", "The states at the Fermi level are averaged over about 0.1 eV.", "A label such as Sr1 counts that element's sites, in the structure's order.", "The formation energy is relative to bcc Ba, fcc Sr (ferromagnetic in r²SCAN, unlike the real metal; the moments lower that metal by about 8 meV per Sr atom) and hcp Mg.", "Our list of phases has no other structure of this formula, so none was compared."], "caution": "Some of these results are doubtful; see the notes after them.", "values": {"formation_energy_eV_per_atom": 0.057, "energy_above_hull_meV_per_atom": 84, "cohesive_energy_eV_per_atom": 1.78, "band_gap_eV": 0.0, "states_at_fermi_level_per_eV_per_atom": 1.0, "unenhanced_sommerfeld_coefficient_mJ_per_K2_per_mol_of_atoms": 2.35, "density_g_per_cm3": 2.71, "volume_Å3_per_atom": 56.1, "magnetic_order": "antiferromagnetic", "kind_of_order_is_decided_in_this_method": true, "net_moment_μB_per_formula_unit": 0.0, "dimensions_of_bonding": 3, "is_polar": false, "nearest_neighbours_Å": {"Sr–Mg": 3.76, "Ba–Ba": 4.35}, "neighbours": {"Ba": "3 Ba (2 at 4.35 and 1 at 4.86 Å) and 10 Sr (2 at 4.43, 4 at 4.55 and 4 at 4.57 Å)", "Sr1": "2 Mg at 3.76 Å, 6 Sr (4 at 4.13 and 2 at 4.35 Å) and 4 Ba at 4.57 Å", "Sr2": "1 Mg at 3.84 Å, 7 Sr at 3.87 to 4.35 Å and 3 Ba (1 at 4.43 and 2 at 4.55 Å)", "Mg": "8 Sr (4 at 3.76 and 4 at 3.84 Å)"}, "lowest_mixture_of_other_formulas": [{"formula": "BaSr17", "space_group": "C2/m", "share_of_atoms": 0.616, "formation_energy_eV_per_atom": -0.006, "structure_is_by_analogy": true}, {"formula": "Ba13Sr2", "space_group": "P-1", "share_of_atoms": 0.217, "formation_energy_eV_per_atom": -0.022, "structure_is_from": "Alexandria"}, {"formula": "SrMg2", "space_group": "P6_3/mmc", "share_of_atoms": 0.167, "formation_energy_eV_per_atom": -0.111, "structure_is_from": "the Materials Project"}], "energy_above_that_mixture_meV_per_atom": 84}, "structure": {"cell": {"a": 4.35, "b": 12.56, "c": 18.48}, "sites": [["Ba", "4i", 0, 0, 0.3685], ["Sr", "4g", 0, 0.2446, 0], ["Sr", "8l", 0, 0.3459, 0.3205], ["Mg", "2b", 0, 0.5, 0.5]], "relaxed_in": "r²SCAN", "before_relaxation": {"source": "a calculated one from the Alexandria database", "space_group": "Immm", "cell": {"a": 4.258, "b": 12.456, "c": 18.373}, "sites": [["Ba", "4i", 0, 0, 0.3664], ["Sr", "4g", 0, 0.2535, 0], ["Sr", "8l", 0, 0.3439, 0.3221], ["Mg", "2b", 0, 0.5, 0.5]]}}, "notes_on_the_results": {"notes": ["DFT often gives a metal weak moments that the real one lacks, so this one's may not be real."]}, "run_times": {"relaxation_and_ground_state": ["The learned potential PET-MAD, first guess at the structure, which DFT may not use (9 atoms): 12 s on 4 vCPUs (AMD EPYC).", "r²SCAN single point, 7 runs (9 atoms): from 9 s (81 k-points, light settings) to 79 s (81 k-points, spin-polarised, light settings) on 4 vCPUs (AMD EPYC), summing to 5.8 min.", "r²SCAN single point, 4 runs (spin-polarised, light settings): from 29 s (18 atoms, 48 k-points) to 2.7 min (36 atoms, 24 k-points) on 16 vCPUs (AMD EPYC), summing to 5.2 min.", "r²SCAN relaxation, 6 runs: from 12 s (9 atoms, 81 k-points, 5 steps) to 91 s (9 atoms, 81 k-points, spin-polarised, 7 steps) on 16 vCPUs (AMD EPYC), summing to 4.6 min.", "r²SCAN single point with band energies (18 atoms, 96 k-points, bands at 82 k-points, spin-polarised): 1.7 min on 16 vCPUs (AMD EPYC).", "Together these used 3.4 vCPU-hours."]}}